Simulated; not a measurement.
{"formula": "Ir", "space_group": "Fm-3m", "property": "the elastic constants, and the bulk, shear and Young's moduli, in a hybrid", "method": {"name": "small strains in a hybrid, starting from the crystal as relaxed in r²SCANh", "program": "dft", "run_in": "r²SCANh", "as_run": ["The DFT code strained the relaxed crystal in r²SCANh. Its stresses are corrected for a coarse k-mesh by runs of r²SCAN. r²SCAN has next to no gap there, so that correction is rough. With unscreened exchange a metal's shear constants may be further off."], "in_general": "The crystal is strained slightly along each independent direction, in the hybrid that relaxed it and its own magnetic order. Each cell's atoms are relaxed on a coarse k-mesh, and r²SCAN's change of stress on a fine one corrects for that, except in a magnetic or correlated insulator, or where a strain nearly closes r²SCAN's gap. The moduli are Hill's means at 0 K. The DFT code relaxes the crystal and each strained cell's atoms, and gives the stresses. Our own scripts combine them and fit the constants."}, "caution": "Some of these results are doubtful; see the notes after them.", "values": {"bulk_modulus_in_GPa": 396, "shear_modulus_in_GPa": 258, "Young's_modulus_in_GPa": 636}, "structure": {"cell": {"a": 3.831}, "sites": [["Ir", "4a", 0, 0, 0]], "relaxed_in": "r²SCANh", "starting_structure": "a measured one from the Crystallography Open Database"}, "notes_on_the_results": {"notes": ["The DFT code strained the relaxed crystal in r²SCANh. Its stresses are corrected for a coarse k-mesh by runs of r²SCAN. r²SCAN has next to no gap there, so that correction is rough. With unscreened exchange a metal's shear constants may be further off.", "Elastic constants in GPa (atoms relaxed under strains of about 2%): C₁₁ = 671, C₁₂ = 258, C₄₄ = 300.", "A polycrystal, by Hill's mean: bulk modulus 396 GPa, shear modulus 258 GPa, Young's modulus 636 GPa, Poisson's ratio 0.23.", "With 4,913 k-points on the coarse mesh in place of 3,375, the bulk and shear moduli are 396 and 254 GPa, and single strains' stiffnesses move by up to 2%.", "Held at the hybrid's lattice and not its own, and with its atoms relaxed, r²SCAN gives a bulk modulus of 401 GPa and a shear modulus of 248 GPa."], "on_the_method": {"caveats": ["With 4,913 k-points on the coarse mesh in place of 3,375, the bulk and shear moduli are 396 and 254 GPa, and single strains' stiffnesses move by up to 2%."]}}, "run_times": {"this_calculation": ["r²SCAN relaxation in a fixed cell for the elastic constants (1 atom, 30×30×30 k-mesh, 1 step): 4 s on 4 vCPUs (AMD EPYC).", "r²SCAN relaxation in a fixed cell for the elastic constants, 2 runs (1 atom, 30×30×30 k-mesh, 1 step): 6 to 8 s each on 16 vCPUs (AMD EPYC).", "r²SCANh relaxation in a fixed cell for the elastic constants, 2 runs (1 atom, 15×15×15 k-mesh, 1 step): 1.9 to 2.0 min each on 16 vCPUs (Intel Xeon).", "r²SCAN single point for the elastic constants, 6 runs (1 atom): from 2 s (15×15×15 k-mesh) to 9 s (30×30×30 k-mesh) on 4 vCPUs (AMD EPYC), summing to 30 s.", "r²SCANh single point for the elastic constants, 2 runs (1 atom, 17×17×17 k-mesh): 59 to 88 s each on 16 vCPUs (AMD EPYC).", "Together these used 1.8 vCPU-hours."]}}